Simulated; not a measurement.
{"material": "HfGe on AlGaN₂(0001)", "family": "contacts to nitride semiconductors", "design": {"semiconductor": "AlGaN2", "face": "(0001)", "contact": "HfGe"}, "name": "HfGe on AlGaN₂(0001)", "semiconductor": "AlGaN2", "semiconductor_face": "(0001)", "contact": "HfGe", "contact_structure": "FeB type", "contact_space_group": "Pnma", "spin": "none, so any magnetic order is left out", "terminating_element": null, "segregated_element": null, "method": "Periodic cells of alternating semiconductor and contact, each with two interfaces and its own orientation of the contact, which takes the strain. The learned potential PET-MAD chose each cell's endings and arrangement. Our DFT code then relaxed all but the semiconductor's middle in r²SCAN (PAW, 480 eV). A barrier joins r²SCAN's Fermi level to the bulk's HSE06 band edges through the electrostatic potential in that middle, with spin–orbit coupling in the valence edge. It is the named face's, and the interface energy is the mean of that face's and the opposite one's. The interface energy is against the bulk semiconductor and the strained contact, whose strain energy is the learned potential's, at the chemical potentials given, which are in the middle of any range that is left free, and against the pure element for any added atoms. That with no reservoir has each cell at the potentials that favour it least, of those that the two crystals allow with the difference between the two mixed elements held as given. A relaxation has settled once its forces are under 0.12 eV/Å and the next step promises under 0.03 eV, or once they are under 0.35 eV/Å and two steps have gained under 0.03 eV.", "check_against_measurements": {"summary": "This method failed its comparison with measurements on such contacts. Against published electron barriers of 13 contacts on GaN and AlN, it was 1.16 eV off (root mean square), though studies of n-type and p-type layers differ by more than that among themselves. Within one study, the difference between two contacts was 1.00 eV off, which is worse than the 0.42 eV of predicting none. AlGaN₂, BN, most compounds and interface energies are unchecked. That comparison came before the search was made to favour stoichiometric faces, and a rerun of most of its cases was still worse than predicting none. The calculated gaps of GaN and AlN are 3.15 and 5.61 eV, against a measured 3.43 (Liu et al., MRS Proceedings) and 6.02 (Physical Review B 82, 075208, 2010). So these values are this method's, and aren't known to be a real contact's.", "properties": {}}, "notes": ["with one cell, the barrier is that of the arrangement found, and another search could give a different one", "across this face the ordered alloy is a stack of pure planes, and each face is tried with only three of its four endings, so which parent compound's layer the contact meets, and a surplus of up to a plane, needn't be a preference", "on this polar face the barrier is rough, as the potential's slope in the semiconductor's middle is followed in a straight line to the face", "every interface is clean and at 0 K; the search lets the outer 3 to 4 Å of each crystal mix, which for a reactive metal can take up most or all of the contact, as that may be only 11 Å thick", "the search is short and can miss the lowest arrangement, and the barriers have no image lowering or band bending", "the k-mesh is shifted to leave out the zone's centre, so states at a band's very edge aren't sampled; a negative barrier means that the Fermi level lies in the band, and its size is rough", "VASP supplied the band edges' small steps from the k-mesh to the true extrema, and the spin–orbit shift", "the two mixed elements' chemical potentials differ as the energies of formation of AlN and GaN do, or as nearly as the contact allows", "in choosing the cells, any more or less N than a stoichiometric face has was priced at whichever end of the semiconductor's range of chemical potentials favours it least", "AlGaN₂ is an ordered crystal, which stands for the alloy with equal parts", "the search could add or remove outer atoms, so the element that meets the contact needn't be the one that usually ends this face"], "electron_barrier_eV": 1.81, "hole_barrier_eV": 2.38, "hse06_band_gap_eV": 4.18, "interface_energy_J_per_m2": 1.81, "interface_energy_with_no_reservoir_J_per_m2": 2.25, "values_are": "means over the cells", "cells_without_a_result": 0, "barrier_standard_error_eV": 0.27, "barrier_standard_error_is": "from the 0.27 eV by which such a contact's cells usually scatter", "chemical_potentials_against_the_elements_eV": {"Al": -2.6, "Ga": -0.65, "N": -0.65, "Hf": -0.69, "Ge": -0.69}, "cells": [{"contact_face": "(001)", "contact_strains_percent": [6.4, 3.5], "area_angstrom2": 60.0, "formula": "Al28Ga28Ge23Hf24N60", "electron_barrier_eV": 1.81, "hole_barrier_eV": 2.38, "interface_energy_J_per_m2": 1.81, "rough_electron_barrier_at_the_opposite_face_eV": 1.59, "depth_of_the_deepest_atom_whose_bonding_differs_from_the_bulks_angstrom": 5.0, "k_mesh": [4, 4, 1], "largest_force_eV_per_angstrom": 0.092, "relaxation_settled": true, "thickest_mixed_layer_angstrom": 0.5, "contact_atoms": 47, "contact_atoms_over_3.6_angstrom_from_the_semiconductors": 29, "structure_from_the_learned_potential": {"lattice_angstrom": [[-1.573, 8.172, 0.0], [-6.291, -5.448, 0.0], [-1.999, -4.141, 37.176]], "species": ["Ge", "Hf", "Hf", "Ge", "Ge", "Ge", "Ge", "Hf", "Hf", "Hf", "Ge", "Hf", "N", "N", "N", "N", "N", "N", "N", "Ga", "Ga", "Ga", "Ga", "Ga", "Ga", "Ga", "N", "N", "N", "N", "N", "N", "N", "Al", "Al", "Al", "Al", "Al", "Al", "Al", "N", "N", "N", "N", "N", "N", "N", "Ga", "Ga", "Ga", "Ga", "Ga", "Ga", "Ga", "N", "N", "N", "N", "N", "N", "N", "Al", "Al", "Al", "Al", "Al", "Al", "Al", "N", "N", "N", "N", "N", "N", "N", "Ga", "Ga", "Ga", "Ga", "Ga", "Ga", "Ga", "N", "N", "N", "N", "N", "N", "N", "Al", "Al", "Al", "Al", "Al", "Al", "Al", "N", "N", "N", "N", "N", "N", "N", "Ga", "Ga", "Ga", "Ga", "Ga", "Ga", "Ga", "Al", "N", "N", "Al", "Al", "N", "N", "N", "Al", "Al", "Al", "N", "Al", "N", "N", "N", "N", "Hf", "Hf", "Hf", "N", "Ge", "Hf", "Ge", "Ge", "Hf", "Ge", "Hf", "Ge", "Ge", "Ge", "Hf", "Hf", "Hf", "Hf", "Ge", "Ge", "Ge", "Ge", "Hf", "Hf", "Hf", "Hf", "Ge", "Ge", "Ge", "Ge", "Hf", "Hf", "Hf", "Hf", "Ge", "Ge"], "cartesian_positions_angstrom": [[-1.542, 0.732, -15.214], [-7.033, 1.937, -15.206], [-6.297, -2.523, -15.029], [-2.171, 4.765, -14.981], [-4.908, 2.117, -13.547], [-4.11, -2.015, -13.495], [-2.384, 6.724, -13.26], [-6.347, -0.221, -12.747], [-2.918, 0.357, -12.763], [-3.546, 4.412, -12.436], [-1.394, 2.678, -12.323], [-5.179, -4.289, -12.121], [-6.296, -0.014, -10.652], [-3.125, 0.035, -10.67], [-6.219, -5.388, -10.563], [-4.739, 2.865, -10.583], [-4.78, -2.855, -10.505], [-3.208, 5.366, -10.525], [-1.549, 2.725, -10.352], [-4.698, -0.971, -9.995], [-1.535, -0.917, -9.997], [-6.24, 1.808, -9.9], [-3.211, 1.852, -9.888], [-1.576, 4.569, -9.824], [-4.758, 4.558, -9.693], [-6.333, -3.644, -9.65], [-4.712, -0.923, -8.002], [-1.562, -0.906, -7.994], [-6.279, 1.804, -7.945], [-3.165, 1.818, -7.93], [-1.566, 4.555, -7.893], [-4.723, 4.552, -7.802], [-6.3, -3.638, -7.776], [-3.141, -0.009, -7.373], [-6.266, -0.006, -7.337], [-3.134, 5.475, -7.305], [-1.574, 8.139, -7.309], [-4.724, 2.712, -7.294], [-1.604, 2.733, -7.287], [-4.72, -2.7, -7.267], [-4.72, -2.71, -5.404], [-6.28, -0.002, -5.452], [-3.144, -0.004, -5.473], [-4.724, 2.718, -5.423], [-0.002, -0.014, -5.432], [-1.588, 2.728, -5.418], [-3.14, 5.458, -5.429], [-6.297, -3.635, -4.757], [-1.568, 4.547, -4.754], [-4.712, -0.897, -4.75], [-6.294, 1.809, -4.75], [-1.579, -0.904, -4.752], [-3.152, 1.807, -4.754], [-4.714, 4.542, -4.754], [-6.291, -3.632, -2.798], [-1.573, 4.54, -2.798], [-4.718, -0.908, -2.798], [-6.291, 1.816, -2.798], [-1.573, -0.908, -2.798], [-3.145, 1.816, -2.798], [-4.718, 4.54, -2.798], [-4.718, -2.724, -2.226], [-6.291, 0.0, -2.226], [-3.145, 0.0, -2.226], [-4.718, 2.724, -2.226], [0.0, 0.0, -2.226], [-1.573, 2.724, -2.226], [-3.145, 5.448, -2.226], [-4.718, -2.724, -0.334], [-6.291, 0.0, -0.334], [-3.145, 0.0, -0.334], [-4.718, 2.724, -0.334], [0.0, 0.0, -0.334], [-1.573, 2.724, -0.334], [-3.145, 5.448, -0.334], [-6.291, -3.632, 0.334], [-1.573, 4.54, 0.334], [-4.718, -0.908, 0.334], [-6.291, 1.816, 0.334], [-1.573, -0.908, 0.334], [-3.145, 1.816, 0.334], [-4.718, 4.54, 0.334], [-6.291, -3.632, 2.3], [-1.573, 4.54, 2.3], [-4.718, -0.908, 2.3], [-6.291, 1.816, 2.3], [-1.573, -0.908, 2.3], [-3.145, 1.816, 2.3], [-4.718, 4.54, 2.3], [-4.718, -2.724, 2.872], [-6.291, 0.0, 2.872], [-3.145, 0.0, 2.872], [-4.718, 2.724, 2.872], [0.0, 0.0, 2.872], [-1.573, 2.724, 2.872], [-3.145, 5.448, 2.872], [-4.718, -2.73, 4.809], [-6.275, -0.044, 4.726], [-3.157, 0.053, 4.846], [-4.721, 2.755, 4.786], [0.001, -0.056, 4.68], [-1.535, 2.711, 4.791], [-3.177, 5.452, 4.875], [-6.25, -3.748, 5.559], [-1.541, 4.525, 5.385], [-4.732, -0.922, 5.422], [-6.304, 1.808, 5.46], [-1.548, -0.851, 5.371], [-3.137, 1.92, 5.446], [-4.777, 4.523, 5.51], [-3.143, 0.207, 7.715], [-1.52, 4.757, 7.384], [-3.107, 2.032, 7.499], [-3.124, 5.61, 7.686], [-6.324, 0.473, 7.592], [-4.748, -0.698, 7.474], [-1.548, -0.71, 7.526], [-4.72, 4.625, 7.676], [0.053, 0.495, 7.831], [-1.622, 3.069, 8.263], [-4.589, -2.428, 8.356], [-6.473, 2.108, 8.669], [-4.638, 2.781, 8.427], [-6.276, -3.236, 8.75], [-1.993, 3.626, 9.998], [-4.202, -1.96, 10.138], [-4.282, 1.685, 10.142], [-6.32, 1.853, 10.729], [-6.365, -2.274, 10.716], [-3.998, -0.187, 11.167], [-6.11, -0.165, 11.206], [-5.432, 4.674, 11.421], [-3.247, 3.027, 11.39], [-2.706, 6.422, 11.88], [-1.567, 0.883, 11.974], [-6.659, 0.015, 13.279], [-5.239, 2.431, 13.389], [-5.776, -3.895, 13.452], [-4.392, -1.452, 13.576], [-2.4, 7.308, 14.364], [-1.771, 3.246, 14.087], [-3.986, 4.953, 14.164], [-3.181, 0.872, 14.392], [-6.241, 2.381, 15.904], [-5.453, -1.717, 15.953], [-1.463, 5.38, 15.934], [-0.655, 1.374, 16.038], [-4.925, 4.749, 16.767], [-4.177, 0.658, 16.905], [-1.921, -1.03, 17.004], [-2.723, 3.055, 16.96], [-6.724, 0.204, 18.421], [-5.912, -3.909, 18.512], [-5.28, 2.583, 18.658], [-4.493, -1.493, 18.654], [-2.511, 7.382, 19.519], [-1.674, 3.248, 19.436], [-3.992, 4.938, 19.521], [-3.247, 0.879, 19.615], [-6.209, 2.361, 21.256], [-5.532, -1.664, 21.177], [-1.449, 5.491, 21.082], [-0.735, 1.297, 21.273]]}, "structure_relaxed_in_r2scan": {"lattice_angstrom": [[-1.573, 8.172, 0.0], [-6.291, -5.448, 0.0], [-1.981, -4.254, 37.215]], "species": ["Ge", "Hf", "Hf", "Ge", "Ge", "Ge", "Ge", "Hf", "Hf", "Hf", "Ge", "Hf", "N", "N", "N", "N", "N", "N", "N", "Ga", "Ga", "Ga", "Ga", "Ga", "Ga", "Ga", "N", "N", "N", "N", "N", "N", "N", "Al", "Al", "Al", "Al", "Al", "Al", "Al", "N", "N", "N", "N", "N", "N", "N", "Ga", "Ga", "Ga", "Ga", "Ga", "Ga", "Ga", "N", "N", "N", "N", "N", "N", "N", "Al", "Al", "Al", "Al", "Al", "Al", "Al", "N", "N", "N", "N", "N", "N", "N", "Ga", "Ga", "Ga", "Ga", "Ga", "Ga", "Ga", "N", "N", "N", "N", "N", "N", "N", "Al", "Al", "Al", "Al", "Al", "Al", "Al", "N", "N", "N", "N", "N", "N", "N", "Ga", "Ga", "Ga", "Ga", "Ga", "Ga", "Ga", "Al", "N", "N", "Al", "Al", "N", "N", "N", "Al", "Al", "Al", "N", "Al", "N", "N", "N", "N", "Hf", "Hf", "Hf", "N", "Ge", "Hf", "Ge", "Ge", "Hf", "Ge", "Hf", "Ge", "Ge", "Ge", "Hf", "Hf", "Hf", "Hf", "Ge", "Ge", "Ge", "Ge", "Hf", "Hf", "Hf", "Hf", "Ge", "Ge", "Ge", "Ge", "Hf", "Hf", "Hf", "Hf", "Ge", "Ge"], "cartesian_positions_angstrom": [[-1.358, 0.795, -15.169], [-6.966, 1.918, -15.239], [-6.26, -2.371, -15.188], [-2.089, 4.845, -15.029], [-4.908, 2.103, -13.485], [-4.103, -1.966, -13.514], [-2.351, 6.753, -13.184], [-6.361, -0.225, -12.747], [-2.877, 0.349, -12.743], [-3.57, 4.436, -12.413], [-1.448, 2.696, -12.3], [-5.333, -4.184, -12.236], [-6.301, -0.012, -10.634], [-3.116, 0.032, -10.649], [-6.208, -5.372, -10.55], [-4.685, 2.834, -10.519], [-4.798, -2.852, -10.528], [-3.216, 5.376, -10.503], [-1.556, 2.734, -10.286], [-4.699, -0.97, -10.013], [-1.518, -0.908, -10.0], [-6.225, 1.83, -9.933], [-3.19, 1.843, -9.856], [-1.58, 4.576, -9.82], [-4.781, 4.549, -9.713], [-6.33, -3.641, -9.651], [-4.711, -0.922, -7.985], [-1.561, -0.905, -7.973], [-6.278, 1.808, -7.931], [-3.16, 1.811, -7.882], [-1.569, 4.56, -7.866], [-4.729, 4.555, -7.797], [-6.293, -3.638, -7.759], [-3.14, -0.012, -7.368], [-6.268, -0.0, -7.346], [-3.138, 5.474, -7.313], [-1.568, 8.14, -7.317], [-4.726, 2.714, -7.304], [-1.598, 2.733, -7.293], [-4.721, -2.7, -7.273], [-4.719, -2.711, -5.395], [-6.278, -0.002, -5.443], [-3.143, -0.008, -5.457], [-4.724, 2.721, -5.414], [0.0, -0.014, -5.424], [-1.584, 2.728, -5.406], [-3.14, 5.457, -5.42], [-6.295, -3.636, -4.764], [-1.566, 4.547, -4.762], [-4.712, -0.898, -4.754], [-6.292, 1.809, -4.757], [-1.577, -0.906, -4.757], [-3.151, 1.807, -4.763], [-4.714, 4.542, -4.76], [-6.291, -3.632, -2.798], [-1.573, 4.54, -2.798], [-4.718, -0.908, -2.798], [-6.291, 1.816, -2.798], [-1.573, -0.908, -2.798], [-3.145, 1.816, -2.798], [-4.718, 4.54, -2.798], [-4.718, -2.724, -2.226], [-6.291, 0.0, -2.226], [-3.145, 0.0, -2.226], [-4.718, 2.724, -2.226], [0.0, 0.0, -2.226], [-1.573, 2.724, -2.226], [-3.145, 5.448, -2.226], [-4.718, -2.724, -0.334], [-6.291, 0.0, -0.334], [-3.145, 0.0, -0.334], [-4.718, 2.724, -0.334], [0.0, 0.0, -0.334], [-1.573, 2.724, -0.334], [-3.145, 5.448, -0.334], [-6.291, -3.632, 0.334], [-1.573, 4.54, 0.334], [-4.718, -0.908, 0.334], [-6.291, 1.816, 0.334], [-1.573, -0.908, 0.334], [-3.145, 1.816, 0.334], [-4.718, 4.54, 0.334], [-6.291, -3.632, 2.3], [-1.573, 4.54, 2.3], [-4.718, -0.908, 2.3], [-6.291, 1.816, 2.3], [-1.573, -0.908, 2.3], [-3.145, 1.816, 2.3], [-4.718, 4.54, 2.3], [-4.718, -2.724, 2.872], [-6.291, 0.0, 2.872], [-3.145, 0.0, 2.872], [-4.718, 2.724, 2.872], [0.0, 0.0, 2.872], [-1.573, 2.724, 2.872], [-3.145, 5.448, 2.872], [-4.724, -2.726, 4.801], [-6.281, -0.062, 4.697], [-3.154, 0.047, 4.834], [-4.72, 2.764, 4.766], [0.016, -0.063, 4.686], [-1.544, 2.72, 4.78], [-3.186, 5.46, 4.839], [-6.265, -3.742, 5.567], [-1.556, 4.542, 5.386], [-4.745, -0.913, 5.429], [-6.279, 1.782, 5.479], [-1.541, -0.851, 5.394], [-3.143, 1.922, 5.445], [-4.777, 4.533, 5.509], [-3.193, 0.231, 7.744], [-1.559, 4.782, 7.371], [-3.132, 2.054, 7.473], [-3.15, 5.624, 7.78], [-6.359, 0.513, 7.576], [-4.782, -0.692, 7.471], [-1.595, -0.695, 7.537], [-4.744, 4.64, 7.647], [-0.019, 0.551, 7.854], [-1.671, 3.098, 8.255], [-4.635, -2.426, 8.337], [-6.552, 2.155, 8.666], [-4.704, 2.779, 8.365], [-6.334, -3.196, 8.748], [-2.037, 3.703, 9.984], [-4.238, -1.98, 10.128], [-4.298, 1.633, 10.048], [-6.354, 1.852, 10.71], [-6.419, -2.251, 10.705], [-4.033, -0.187, 11.099], [-6.117, -0.165, 11.216], [-5.464, 4.634, 11.382], [-3.314, 2.992, 11.298], [-2.646, 6.585, 11.94], [-1.595, 0.92, 11.834], [-6.611, 0.026, 13.3], [-5.182, 2.409, 13.416], [-5.808, -4.036, 13.406], [-4.395, -1.582, 13.534], [-2.342, 7.253, 14.444], [-1.721, 3.205, 13.972], [-3.919, 4.903, 14.112], [-3.121, 0.789, 14.311], [-6.143, 2.232, 15.958], [-5.37, -1.851, 16.005], [-1.343, 5.288, 15.997], [-0.534, 1.262, 16.066], [-4.841, 4.646, 16.743], [-4.08, 0.54, 16.851], [-1.855, -1.134, 17.0], [-2.652, 2.942, 16.898], [-6.626, 0.205, 18.491], [-5.808, -3.906, 18.553], [-5.191, 2.563, 18.69], [-4.415, -1.497, 18.72], [-2.408, 7.349, 19.499], [-1.603, 3.273, 19.398], [-3.891, 4.935, 19.49], [-3.123, 0.883, 19.552], [-6.132, 2.348, 21.27], [-5.416, -1.782, 21.255], [-1.34, 5.406, 21.265], [-0.622, 1.249, 21.358]]}}], "notes_on_the_results": {"notes": ["in cell 1 one or more of the contact's atoms have at least four N neighbours, as in their nitride, which the mixed layer's thickness can miss; the barrier is that of this reacted interface", "the search could add or remove atoms at the chemical potentials given, as if from a reservoir, and the interface energy includes what that gained; had the two crystals been their only source, with pure elements left over or the alloy's proportions shifted, the same cells would give 2.25 J/m², or less if those elements reacted in turn"]}, "run_times": ["structure search with the learned potential PET-MAD (163 atoms): 915 s on 16 vCPUs (AMD EPYC).", "r²SCAN relaxation in our DFT code (163 atoms): 538 s on 16 vCPUs (Intel Xeon).", "r²SCAN single point in our DFT code (163 atoms): 1,989 s on 16 vCPUs (Intel Xeon)."]}